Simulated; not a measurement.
{"formula": "RuRhSb6", "space_group": "C2/m", "property": "plasma frequency and Fermi velocity", "method": {"name": "r²SCAN+rVV10", "program": "The DFT code and BoltzTraP2 26.3.1", "known_error": "In our tests on 28 metals, its plasma frequencies missed the measured ones by 13% in the median and were mostly too high, most of all in the magnets Fe and FeSn, at 1.7 and 2.6 times the measured."}, "notes": ["BoltzTraP2 interpolated the bands from 2858 irreducible k-points. The sums over the Fermi surface are at 300 K, without spin–orbit coupling. The plasma frequency is Drude's, unscreened. All electrons are taken to have one mean free path λ, which isn't calculated. Correlations that make electrons heavier are left out."], "values": {"plasma_frequency_eV": 1.77, "rms_fermi_velocity_1e5_m_per_s": 2.65, "resistivity_times_mean_free_path_1e-16_ohm_m2": 48.4, "lowest_plasma_frequency_eV": 1.7, "highest_plasma_frequency_eV": 1.85, "resistivity_times_mean_free_path_along_best_axis_1e-16_ohm_m2": 44.4, "resistivity_times_mean_free_path_along_worst_axis_1e-16_ohm_m2": 52.4}, "structure": {"cell": {"a": 13.1, "b": 9.279, "c": 9.276, "beta": 134.88}, "sites": [["Ru", "4e", 0.25, 0.25, 0], ["Rh", "4f", 0.25, 0.25, 0.5], ["Sb", "4i", 0.157, 0, 0.5017], ["Sb", "4i", 0.161, 0, 0.8169], ["Sb", "8j", 0.0016, 0.3446, 0.6607], ["Sb", "8j", 0.1552, 0.1591, 0.1541]], "relaxed_in": "r²SCAN+rVV10", "starting_structure": "a calculated one from the Alexandria database"}, "ground_state": {"method": "r²SCAN+rVV10", "program": "dft", "energy_above_hull_meV_per_atom": 34, "magnetic_order": "none"}, "notes_on_the_results": {"notes": ["The plasma frequency is 1.85 eV at 3° from [10−1], 1.77 along b and 1.70 at 22° from the normal to the ab plane, with a root mean square of 1.77. On their own k-mesh, these sums have 0.43 states per eV and atom at the Fermi level.", "The resistivity times λ is 44.4 × 10⁻¹⁶ Ω m² at 14° from c, 49.1 along b and 52.4 at 14° from the normal to the bc plane, with a harmonic mean of 48.4."]}, "run_times": {"this_property": ["r²SCAN+rVV10 single point with band energies, 11 runs (16 atoms, 108 k-points): from 18 s (bands at 57 k-points) to 2.6 min (bands at 953 k-points) on 16 vCPUs, summing to 14 min.", "BoltzTraP2, band interpolation and Boltzmann transport, 5 runs (16 atoms, 6 bands): from 2 s (57 irreducible k-points) to 43 s (2,858 irreducible k-points) on 4 vCPUs (AMD EPYC), summing to 56 s.", "Together these used 3.9 vCPU-hours."]}}